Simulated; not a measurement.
{"formula": "Fr2PdBr6", "space_group": "Fm-3m", "property": "spin–orbit splittings at the band edges", "method": {"name": "r²SCAN with spin–orbit coupling", "program": "dft", "known_error": "In our tests on 11 semiconductors with no atom heavier than tellurium, r²SCAN's split-off energies were typically 5% under the measured ones (in Carrier and Wei, arXiv:cond-mat/0403409), while its gaps are usually too narrow, and its spin splittings have had only one test against measurement (Sakano et al., arXiv:1205.3005)."}, "notes": ["The bands, and so the gap, were made self-consistent with spin–orbit coupling, with no atom moved.", "The crystal has an inversion, which with time reversal keeps every level twofold, so no band's spins are split.", "The remaining notes are on the crystal's structure and ground state.", "Rough estimates, from structures that learned potentials relaxed, put some other structures of this formula higher, and DFT didn't calculate them.", "Nearly all the compounds of Fr from which the hull is built are copies of like elements' compounds, so a missing competing phase is likelier than usual."], "caution": "The crystal's structure or ground state is in some doubt; see the notes after the results.", "structure": {"cell": {"a": 10.712}, "sites": [["Fr", "8c", 0.25, 0.25, 0.25], ["Pd", "4a", 0, 0, 0], ["Br", "24e", 0.2329, 0, 0]], "relaxed_in": "r²SCAN+rVV10", "starting_structure": "a guess, made by putting other elements into another crystal's structure, with its cell estimated from like compounds, by learned potentials and a fit to DFT's volumes"}, "values": {"r²SCAN_gap_without_the_coupling_eV": 0.87, "r²SCAN_gap_with_the_coupling_eV": 0.79, "valence_top_at": "Γ", "conduction_bottom_at": "X", "valence_spin_splitting_meV": 0, "valence_spin_splitting_coefficient_α_eV_Å": 0, "conduction_spin_splitting_meV": 0, "conduction_spin_splitting_coefficient_α_eV_Å": 0}, "ground_state": {"method": "r²SCAN+rVV10", "program": "dft", "energy_above_hull_meV_per_atom": 0, "magnetic_order": "none"}, "notes_on_the_results": {"notes": ["Without the coupling, the valence edge at Γ is a threefold level. With it, the second pair of levels there lies under 1 meV lower than the first, and the third 80 meV lower. The closest fit to one threefold level has a split-off energy of 80 meV. That doesn't count as a value, since without the coupling another level lies only 232 meV beyond it, and may be among those pairs.", "Without the coupling, the conduction edge isn't a threefold level that lies clear of the other bands, so it gets no split-off energy.", "The remaining notes are on the crystal's structure and ground state.", "In our tests on compounds of Rh, Ir, Pd, Pt or Au with oxygen or a halogen, so narrow a gap in r²SCAN+rVV10 was typically 45 to 65% narrower than HSE06's, which may itself be too wide."]}, "run_times": {"this_property": ["r²SCAN single point, 2 runs (9 atoms): 6 s (3×3×3 k-mesh) and 8 s (5×5×5 k-mesh) on 4 vCPUs (Intel Xeon).", "r²SCAN single point with band energies, 3 runs (9 atoms, 4×4×4 k-mesh): from 8 s (bands at 12 k-points) to 25 s (bands at 33 k-points) on 4 vCPUs (Intel Xeon), summing to 41 s.", "r²SCAN+SOC single point with band energies (9 atoms, 4×4×4 k-mesh, with a search for the band edges over many further k-points): 84 s on 16 vCPUs (Intel Xeon).", "Together these used 26 vCPU-minutes."]}}